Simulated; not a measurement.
{"formula": "Na2ZnSiTe4", "space_group": "I-42m", "property": "band gap", "method": {"name": "HSE06, without phonons or spin–orbit coupling, but for the values that name the coupling", "program": "dft", "known_error": "In our tests on 150 semiconductors to which it gave 1 to 4 eV, HSE06 missed the measured gap by 0.3 eV on average, and was up to about 1 eV too narrow in ionic ones."}, "notes": ["HSE06's band edges were sought on its k-mesh, at points where the ground state's bands lie at or near their edges, and where its own levels pointed to a narrower gap. So a place that symmetry doesn't fix is usually taken from those bands, and is only rough.", "The change that spin–orbit coupling makes to the gap is from HSE06 made self-consistent with it.", "In our tests on 16 gaps under 4 eV, HSE06 with the coupling was 0.2 eV narrower than measured on average, and it can be 1 eV narrower in an ionic crystal.", "Coordinates of k are in the reciprocal axes of the conventional cell."], "values": {"band_gap_eV": 1.13, "gap_type": "indirect", "valence_top_at": "near k = (0.27, 0.27, 0)", "conduction_bottom_at": "zone-boundary point k = (1, 0, 0)", "least_direct_gap_eV": 1.17, "least_direct_gap_at": "zone-boundary point k = (1, 0, 0)", "band_gap_with_spin_orbit_eV": 1.04, "least_direct_gap_with_spin_orbit_eV": 1.17}, "structure": {"cell": {"a": 8.121, "c": 6.765}, "sites": [["Na", "4c", 0, 0.5, 0], ["Zn", "2a", 0, 0, 0], ["Si", "2b", 0, 0, 0.5], ["Te", "8i", 0.1725, 0.1725, 0.2662]], "relaxed_in": "r²SCAN+rVV10", "starting_structure": "a calculated one, made by putting other elements into a structure from the Materials Project or the Crystallography Open Database and relaxing it with the learned potential PET-OMat"}, "ground_state": {"method": "r²SCAN+rVV10", "program": "dft", "energy_above_hull_meV_per_atom": 29, "band_gap_eV": 0.77, "band_gap_with_spin_orbit_eV": 0.7, "magnetic_order": "none"}, "run_times": {"this_property": ["HSE06 single point with band energies, 2 runs (8 atoms, bands at 2 k-points): 11 s (3×3×3 k-mesh) and 32 s (4×4×4 k-mesh) on 16 vCPUs.", "HSE06+SOC single point with band energies (8 atoms, 3×3×3 k-mesh, bands at 2 k-points): 69 s on 16 vCPUs (AMD EPYC).", "Together these used 30 vCPU-minutes."]}}